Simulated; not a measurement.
{"formula": "NdCr2Si2", "space_group": "I4/mmm", "property": "orbital make-up of the electronic states", "method": {"name": "r²SCAN, with Löwdin's projections of the states", "program": "our DFT code", "known_error": "In our tests on 61 crystals, our DFT code and VASP agreed within 0.05 eV on a centre and 1 point on a share nine times in ten, but another choice of orbitals often changes a share by 10 to 60% of itself, and typically moves a centre by 0.1 eV, or by 0.3 for an early metal's d and 0.7 for a metal's p."}, "notes": ["Our DFT code projects the states on free atoms' orbitals, made orthogonal by Löwdin's method, and our own script averages over energy, so counts and shares are approximate.", "A shell's centre is the mean energy of the middle 80% of its filled states, over all its element's atoms, and its marks are the means around their 10% and 90% points. Its count includes its share of the bonds, so a formally empty shell has one too.", "Energies are from the Fermi level, and states are counted down to −17 eV. A shell may have gaps between its marks, so its centre is a mean and needn't be a level. Weight in a distant band can pull a mark far out, and the centre too.", "Densities of states are of both spins, and are converged to about 5%, except beside narrow peaks and in dips. Those at the Fermi level are averaged over about 0.1 eV, so beside a steep edge they take in its tail.", "The rest of the states lies in shells that aren't named, such as most elements' outer s, or in no orbital, as between the atoms. Most metals' empty p shells aren't projected on, so their neighbours' counts and shares take in part of that weight.", "The d shell of Nd is wide enough to take in part of the neighbours' states, so its weight in the filled states and at the Fermi level can be too high.", "The remaining notes are on the crystal's structure and ground state.", "Nd is calculated as trivalent, with its 4f electrons held in the core, so their moment and levels are left out. Its PAW file is pslibrary's, regenerated with an added f projector that was set by agreement with VASP.", "r²SCAN can give a metal moments that are too large, or that the real one lacks, and can choose the wrong order.", "r²SCAN's large moments on Cr made several metals' volumes over 5% too large in our tests."], "structure": {"cell": {"a": 4.082, "c": 10.768}, "sites": [["Nd", "2a", 0, 0, 0], ["Cr", "4d", 0, 0.5, 0.25], ["Si", "4e", 0, 0, 0.3865]], "relaxed_in": "r²SCAN", "starting_structure": "a calculated one from the Materials Project"}, "values": {"filled_shells": {"Nd 5d": {"electrons_per_atom": 2.3, "centre_eV": -2.25, "lower_mark_eV": -7.1, "upper_mark_eV": -0.4}, "Cr 3d": {"electrons_per_atom": 5.0, "centre_eV": -1.88, "lower_mark_eV": -3.7, "upper_mark_eV": -0.7}, "Si 3p": {"electrons_per_atom": 3.1, "centre_eV": -2.75, "lower_mark_eV": -5.3, "upper_mark_eV": -0.9}}, "states_at_the_fermi_level_per_eV_per_atom": 0.42, "mean_states_per_eV_per_atom_in_ranges_from_the_fermi_level": {"−1.5 to 0 eV": 0.91, "−0.3 to 0 eV": 0.51, "0 to 0.3 eV": 0.27, "0 to 1.5 eV": 0.4}, "shares_at_the_fermi_level_percent": {"Cr 3d": 50, "Nd 5d": 21, "Si 3p": 21, "the rest": 9}, "states_at_the_fermi_level_per_eV_per_atom_of_its_element": {"Nd 5d": 0.44, "Cr 3d": 0.52, "Si 3p": 0.22}}, "ground_state": {"method": "r²SCAN", "program": "our DFT code", "energy_above_hull_meV_per_atom": 0, "magnetic_order_without_4f_moments": "antiferromagnetic"}, "notes_on_the_results": {"notes": ["Within 1.5 eV of the Fermi level the density of states, per eV and atom and averaged over about 0.1 eV, is highest (1.71) at −1.30 eV. It stays above half of that from −1.48 to −0.68 eV. Within 1.5 eV of the Fermi level it is lowest (0.18) at +0.45 eV."]}, "run_times": {"this_property": ["Our DFT code, r²SCAN single point with density of states (5 atoms, 9×9×9 k-mesh, 17×17×17 k-mesh for the density of states, spin-polarised): 34 s on 16 vCPUs (AMD EPYC)."]}}